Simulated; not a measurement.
{"step": "CH3OH* → CH3* + OH*", "covered_by": "CH2CHCHCH2*, 2 in the cell, or 2.0 a nm²", "face": "Ru(0001)", "about": "Part of a network of reactions for the thermal atomic layer deposition of Ru on itself. The slab was cut from the crystal at rev-vdW-DF2's lattice (a = 2.711, c = 4.276 Å), and is 6.4 Å thick, with its lowest 50% of atoms held. In rev-vdW-DF2's tests of this slab with Cl, CO and an adatom, a finer k-mesh than the energies' moved an energy of adsorption by up to 0.01 eV (0.5%), a wider cell (where the site was the same) by 0.01 eV (0.6%), and more held layers by 0.07 eV (3.3%), where the percentages are of those energies' mean size.", "method": "Plane-wave PAW DFT in our DFT code. rev-vdW-DF2 made the structures and vibrations, from starts that learned potentials proposed, and r²SCAN+rVV10, optB88-vdW and RPBE are single points on those structures. optB88-vdW is close kin to rev-vdW-DF2, so their agreement shows little. RPBE has no dispersion, so it binds large fragments too weakly, to the slab and to each other. A star marks what is adsorbed. Energies are electronic, with no zero-point energy unless they say so. PET-MAD ran with D3 dispersion. The slab is Ru64, with its lowest 32 atoms held, in a cell of 1.02 nm² by 22.5 Å, with a dipole correction. Its k-mesh is 2×2 shifted for structures and 3×3 shifted for energies, which are extrapolated from a Gaussian smearing of 0.2 eV. Each energy had a search for lower electronic states. rev-vdW-DF2's also tested for a magnet, and the other methods have spin only where it found one. In a bond or a structure the slab's atoms are marked (s) and the layer's (l), and z is from the slab's highest atom under the layer alone. Atoms count as bonded within 1.22 times the sum of their covalent radii plus 0.1 Å, and hollows of different stacking aren't told apart. Wavenumbers are with the slab held still, so by the reduced mass the stretch of a bond to one of its atoms is too low, by up to about half where that atom is much the lighter. The layer is held still too, so the stretch of a heavy atom's bond to one of its light atoms can be several times too low. The layer's copies are spectators, and whatever the equation names is added to them. Every structure has that same count, which stay whole on the slab but are arranged anew, and its energy is taken against the layer alone, as its own search arranged it, which needn't be the lowest way. What is added can squeeze the spectators into the rest of a small cell, which can cost more than on a wide face at this coverage. Only a metal atom that is added, bare or in a complex, may bond to spectators, and not if one of its ligands is their like. Any other bond to one counts as another species, and so as another step. Whether such a layer would form, or last at a process's temperature, isn't tested here. Each reactant and product is at its lowest found, in a cell of its own with the whole layer.", "the_layer_alone_in_rev-vdW-DF2": {"copies_by_their_bonds": {"C to 1 Ru (×2); C to 2 Ru; C to 3 Ru": 2}}, "search": "The learned potential PET-MAD began 36 scans and 80 guesses with the bonds half made, tried tops in 144 further arrangements of the spectators, and refined the lowest. DFT tried 3 of its lowest paths, and a lower one may exist. Moves between sites, of the spectators too, are taken to be faster than the step.", "known_errors": ["Against 15 barriers of small molecules on Ru, Rh, Ir and NiAl, derived from measurements (three are those of functionals that match molecular beams, one of them RPBE), the mean absolute error was 0.41 eV (46% of the mean size) in rev-vdW-DF2, 0.50 (55%) in r²SCAN+rVV10, 0.35 (39%) in optB88-vdW and 0.16 (18%) in RPBE. On average rev-vdW-DF2 put the 7 from the gas 0.56 eV (77%) too low, the 5 splittings on the surface 0.29 eV (31%) too low and the 3 recombinations 0.28 eV (22%) too high. In rev-vdW-DF2, 29 differences between them of over 0.2 eV (0.87 on average) were 58% off, and 86% had the right sign. So rev-vdW-DF2 missed our pass mark (0.2 eV and 25%, with differences under 50% off and 85% right in sign). RPBE met it. Trends between faces are barely tested. No measured case had a halogen, a precursor or a large ligand, or was on Mo or a silicide.", "That check is of clean faces. Among spectators only two values were checked, water's binding among O on Ru and CO's barrier to burning among O on Rh (with 0.44 of a layer, against the measured 0.5), and the mean absolute error was 0.18 eV (20% of the mean size) in rev-vdW-DF2, 0.33 (37%) in r²SCAN+rVV10, 0.18 (21%) in optB88-vdW and 0.27 (30%) in RPBE. These are too few for a pass.", "A lower arrangement may exist. A fragment that is no step's reactant has seldom had such a start.", "Of 161 random states and tops on covered faces, a search twice as long from another seed found one lower by over 0.1 eV for 29 (18%), by 1.12 eV at most, and only a higher one for 25. It found one for 1 of the 2 that had none.", "In 14 random cases with no spin in the narrower cells, VASP's r²SCAN+rVV10 gave the saddles' heights over their two ends within 0.008 eV of this program's on average (1.0% of their mean size), and 0.04 eV at worst."], "outcome": "The top is a saddle that was converged on DFT's forces, with a negative curvature along its mode. DFT relaxations from its two sides gave the structures before and after it. Those could stop at 0.05 eV/Å, so either may be a shelf and no true minimum.", "top_above_the_reactants_eV": {"covered": {"rev-vdW-DF2": 1.37, "r²SCAN+rVV10": 1.21, "optB88-vdW": 1.24, "RPBE": 1.22, "range": "0.16 eV, 13% of their mean size (0.16 eV without RPBE)"}, "clean": {"rev-vdW-DF2": 1.68, "r²SCAN+rVV10": 1.83, "optB88-vdW": 1.67, "RPBE": 1.82}}, "top_above_the_free_molecule_eV": {"covered": {"rev-vdW-DF2": 0.8, "r²SCAN+rVV10": 0.51, "optB88-vdW": 0.61, "RPBE": 1.38, "range": "0.87 eV, 105% of their mean size (0.29 eV without RPBE)", "signs": "agree"}, "clean": {"rev-vdW-DF2": 0.92, "r²SCAN+rVV10": 0.91, "optB88-vdW": 0.88, "RPBE": 1.7}}, "top_above_the_products_eV": {"covered": {"rev-vdW-DF2": 2.21, "r²SCAN+rVV10": 2.22, "optB88-vdW": 1.98, "RPBE": 1.62, "range": "0.60 eV, 30% of their mean size (0.24 eV without RPBE)"}, "clean": {"rev-vdW-DF2": 2.64, "r²SCAN+rVV10": 2.95, "optB88-vdW": 2.5, "RPBE": 2.38}}, "reaction_energy_eV": {"covered": {"rev-vdW-DF2": -0.84, "r²SCAN+rVV10": -1.01, "optB88-vdW": -0.74, "RPBE": -0.4, "range": "0.61 eV, 82% of their mean size (0.27 eV without RPBE)", "signs": "agree"}, "clean": {"rev-vdW-DF2": -0.96, "r²SCAN+rVV10": -1.12, "optB88-vdW": -0.83, "RPBE": -0.56}}, "rise_of_the_top_from_the_clean_face_eV": {"rev-vdW-DF2": -0.12, "r²SCAN+rVV10": -0.4, "optB88-vdW": -0.27, "RPBE": -0.31, "range": "0.28 eV, 102% of their mean size (0.28 eV without RPBE)", "signs": "agree"}, "rates": {"about": "By transition-state theory, at kT/h over the highest in free energy of the top and the two sides, with no tunnelling, diffusion or count of equivalent paths. Where two fragments meet, a constant is per site, and is to be multiplied by both coverages. The adsorbate's atoms vibrate harmonically on a rigid slab, with imaginary modes and those under 50 cm⁻¹ raised to that, which understates the entropy of what is loosely bound. They leave out the layer's own vibrations and the entropy of its arrangements.", "°C": [200, 300, 400], "forward": {"rev-vdW-DF2_zero_point_change_to_the_top_eV": -0.21, "rev-vdW-DF2_prefactor_over_the_top_at_300_°C_per_s": "2.0e+14", "log10_rate_constant_per_s": {"rev-vdW-DF2": [1.7, 4.1, 5.8], "r²SCAN+rVV10": [3.4, 5.5, 7.0], "optB88-vdW": [3.2, 5.3, 6.8], "RPBE": [3.3, 5.4, 6.9], "range": [1.7, 1.4, 1.2], "range_without_RPBE": [1.7, 1.4, 1.2]}}, "backward": {"rev-vdW-DF2_zero_point_change_to_the_top_eV": -0.04, "rev-vdW-DF2_prefactor_over_the_top_at_300_°C_per_s": "6.6e+14", "log10_rate_constant_per_s": {"rev-vdW-DF2": [-8.5, -4.3, -1.4], "r²SCAN+rVV10": [-8.6, -4.4, -1.4], "optB88-vdW": [-6.0, -2.2, 0.4], "RPBE": [-2.2, 0.9, 3.1], "range": [6.4, 5.3, 4.5], "range_without_RPBE": [2.6, 2.2, 1.8]}}, "from_the_gas": {"about": "Of an ideal gas that is trapped at every collision, and then either leaves or takes this step, on 15 sites a nm². It assumes a free way to where the path begins, which may be a ready hole in the layer, so the real chance may be orders of magnitude lower.", "collisions_per_site_and_s_at_10_Pa": [14000.0, 13000.0, 12000.0], "log10_chance_per_collision_if_the_way_in_is_free": {"rev-vdW-DF2": [-9.1, -7.6, -6.5], "r²SCAN+rVV10": [-6.0, -5.1, -4.4], "optB88-vdW": [-7.1, -6.0, -5.1], "RPBE": [-15.3, -12.7, -10.9], "range": [9.3, 7.6, 6.5], "range_without_RPBE": [3.1, 2.5, 2.1]}}}, "in_rev-vdW-DF2": {"apart": {"CH3OH*": "no bond to the slab", "CH3*": "C to 3 Ru", "OH*": "O to 3 Ru"}, "along_the_path": {"before": {"eV_against_the_top_on_the_structures_mesh": -1.58, "parting_C1–O5_Å": 1.44, "bonded": "O to 1 Ru"}, "top": {"eV_against_the_top_on_the_structures_mesh": 0.0, "parting_C1–O5_Å": 2.61, "bonded": "O to 2 Ru"}, "after": {"eV_against_the_top_on_the_structures_mesh": -2.37, "parting_C1–O5_Å": 3.46, "bonded": "C to 2 Ru; O to 2 Ru"}}, "at_the_top": {"bonds_to_the_slab_Å": {"O5–Ru(s)": [2.18, 2.18]}, "own_bonds_Å": {"C1–H2": 1.09, "C1–H3": 1.09, "C1–H4": 1.09, "O5–H6": 0.98}, "bader_charge_e": -0.52, "bader_charges_e": {"C1": -0.09, "H2": 0.04, "H3": 0.03, "H4": 0.02, "O5": -1.03, "H6": 0.52}, "work_function_eV": {"the_layer_alone": 3.98, "with_it": 3.98}, "moment_of_the_cell_μB": 0.92, "wavenumbers_cm-1": "150i 6i 65 88 127 154 213 289 346 552 588 620 1351 1358 3018 3190 3206 3527", "to_the_nearest_spectators_Å": ["H6–H(l) 2.48", "O5–H(l) 2.65"], "structure_Å": "C1 0.00 0.00 3.58; H2 0.03 0.87 2.93; H3 -0.95 -0.39 3.93; H4 0.93 -0.37 4.01; O5 -0.16 -1.80 1.71; H6 0.63 -2.12 2.20; Ru(s) -0.71 -2.98 -0.05; Ru(s) 0.59 -0.71 -0.03; H(l) 0.60 -4.57 2.58; H(l) -2.68 -1.17 2.19"}}, "notes": ["CH3OH* is bound differently on the clean face (O to 1 Ru), so the two faces' values are of unlike states.", "The top's structure and vibrations were found without spin. Its single point has spin, which lowers it by 0.27 eV in rev-vdW-DF2.", "In RPBE the reactant lies above the free molecule at this structure, so barriers and rates from that state mean little there."], "doubts": ["Some of these results are doubtful; see the notes after them."], "notes_on_the_results": {"doubts": ["The top has a force of 0.35 eV/Å in the run that gave its energy."]}, "run_times": ["a search for a fragment's layers with the learned potential PET-MAD (124 atoms): 1,649 s on 16 vCPUs (AMD EPYC).", "anneals by molecular dynamics, and relaxations with a learned potential, and not DFT (84 atoms): 85 s on one shared H100.", "relaxations with a learned potential, and not DFT (84 atoms): 1 s on one shared H100.", "rev-vdW-DF2 relaxation of a slab in our DFT code, 4 runs (84 atoms): 66 to 121 s each on 16 vCPUs (AMD EPYC).", "rev-vdW-DF2 single point on a slab in our DFT code, with a search for lower electronic states, 5 runs (84 to 90 atoms): 41 to 842 s each on 16 vCPUs (AMD EPYC, Intel Xeon).", "a search for a fragment's poses with the learned potential PET-MAD (70 atoms): 134 s on 16 vCPUs (AMD EPYC).", "a search for a step's saddles with the learned potential PET-MAD, 2 runs (70 to 90 atoms): 1,470 to 3,930 s each on 16 vCPUs (AMD EPYC).", "a search for a fragment's poses among spectators with the learned potential PET-MAD (90 atoms): 377 s on 16 vCPUs (Intel Xeon).", "rev-vdW-DF2 search for a saddle and its ends in our DFT code, with the learned potential PET-MAD choosing the steps, 2 runs (90 atoms): 1,839 to 3,037 s each on 16 vCPUs (Intel Xeon).", "r²SCAN+rVV10 single point on a slab in our DFT code, with a search for lower electronic states, 3 runs (84 to 90 atoms): 284 to 1,876 s each on 16 vCPUs (Intel Xeon).", "optB88-vdW single point on a slab in our DFT code, with a search for lower electronic states, 3 runs (84 to 90 atoms): 76 to 287 s each on 16 vCPUs (AMD EPYC, Intel Xeon).", "RPBE single point on a slab in our DFT code, with a search for lower electronic states, 3 runs (84 to 90 atoms): 71 to 253 s each on 16 vCPUs (AMD EPYC, Intel Xeon).", "rev-vdW-DF2 force constants of an adsorbate by finite differences in our DFT code, 2 runs (90 atoms): 496 to 502 s each on 16 vCPUs (AMD EPYC)."]}